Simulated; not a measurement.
{"formula": "CaScGa", "space_group": "Pnma", "property": "refractive index and optical absorption", "method": {"name": "r²SCAN by independent particles, moved to HSE06's gap, without excitons, local fields, phonons or spin–orbit coupling", "program": "dft", "known_error": "In our tests on 54 crystals with direct gaps over 1.2 eV, it missed the refractive index measured below the gap by 3% on average, while Abbe numbers were about a quarter too high, and absorption near the edge was often only half the measured."}, "notes": ["Coordinates of k are in the reciprocal axes of the conventional cell.", "The remaining notes are on the crystal's structure and ground state.", "In an intermetallic compound, boride, carbide or silicide of a transition metal, the gap in r²SCAN can be too wide as well as too narrow."], "structure": {"cell": {"a": 7.675, "b": 4.739, "c": 8.21}, "sites": [["Ca", "4c", 0.0169, 0.25, 0.1831], ["Sc", "4c", 0.1511, 0.25, 0.5801], ["Ga", "4c", 0.2866, 0.25, 0.9026]], "relaxed_in": "r²SCAN", "starting_structure": "a calculated one from the Alexandria database"}, "values": {"refractive_index_at_long_wavelengths": 5.5, "electronic_permittivity": 30.2, "refractive_index_at_589_nm": 2.82, "refractive_index_at_589_nm_by_polarisation": {"along a": 2.72, "along b": 3.04, "along c": 2.79}, "birefringence_at_long_wavelengths": 0.092, "birefringence_at_589_nm": 0.321, "abbe_number": null, "onset_of_direct_absorption_at_1_per_μm_eV": 0.54, "onset_above_band_gap_eV": 0.11, "onset_of_direct_absorption_at_10_per_μm_eV": 0.74, "direct_absorption_at_589_nm_per_μm": 72, "efficiency_of_an_ideal_solar_cell_0.5_μm_thick_by_direct_absorption_percent": 11.0}, "ground_state": {"method": "r²SCAN", "program": "dft", "energy_above_hull_meV_per_atom": 32, "magnetic_order": "none"}, "notes_on_the_results": {"notes": ["Every transition is moved up by 0.16 eV, which makes the least direct gap 0.52 eV, as in HSE06. The band gap in HSE06 is 0.43 eV, and without phonons nothing is absorbed between the two.", "The transition across r²SCAN's least direct gap, at a point near k = (0.11, 0, 0), is allowed: its Kane energy 2|p|²/m is 1.24 eV, as a mean over polarisations (0.57 along a, 3.1 along b and 0.00 along c). That is summed over the 2 transitions within about 0.03 eV of the lowest.", "Some polarisation reaches 1 per μm at 0.52 eV, and at 0.69 eV all of them do, a spread of 0.17 eV. By axis, it is first reached at 0.58 eV along a, 0.52 eV along b and 0.69 eV along c.", "Up to 8 eV, the mean ε₂, smoothed by 0.1 eV, has a peak of 36 at 1.0 eV.", "Light of 589 nm lies above the direct gap, so the index there is the real part of a complex one, which we haven't tested and which can change fast with the wavelength. The mean index doesn't rise from 656 nm to 486, where it is 3.13 and 2.62, so it has no Abbe number.", "Sunlight (AM1.5G) offers 66.8 mA/cm² above the band gap of 0.43 eV, of which a film 500 nm thick on a mirror, with no reflection at its front, absorbs 65.3 by direct transitions. With only the radiative loss of a perfect absorber with that gap, a film's efficiency would be 11.0%.", "The onsets share the error of HSE06's gap. In our tests on 27 semiconductors to which it gave under 1 eV, HSE06 missed the measured gap by 0.2 eV on average."]}, "run_times": {"this_property": ["HSE06 single point with band energies, 3 runs (12 atoms, 54 k-points): from 27 s (bands at 8 k-points) to 32 s (bands at 13 k-points) on 16 vCPUs (AMD EPYC), summing to 88 s.", "r²SCAN single point with independent-particle optics (12 atoms, 120 k-points, 60-point k-mesh for the optics, 163 bands, k·p interpolation between the k-points): 2.2 min on 4 vCPUs (Intel Xeon).", "r²SCAN single point with independent-particle optics (12 atoms, 120 k-points, 1 k-point for the optics, 56 empty bands): 43 s on 4 vCPUs (Intel Xeon).", "Together these used 35 vCPU-minutes."]}}